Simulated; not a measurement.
{"material": "amorphous Al₈₀B₂₀ oxide", "nominal_atomic_percent": {"Al": 32.0, "B": 8.0, "O": 60.0}, "how_its_cells_were_made": "The learned potential PET-MAD-S 1.6 cooled 6 melts of about 100 atoms (starting temperature 3400 to 4000 K) at 93 to 110 K/ps, with its pressure corrected to DFT's, to 45% of their starting temperature, and then to 300 K in a few ps. VASP, in r²SCAN+rVV10 without spin, then relaxed each glass's atoms and volume at 0 K. Springs kept the hot anions from pairing. So fast a quench leaves more disorder than a real glass has, and the composition may really crystallise or unmix.", "cell": "Number 2 of 6. One cell's values scatter about the glass's.", "atoms_in_the_cell": {"Al": 32, "B": 8, "O": 60}, "structure": {"method": "A learned potential's quench, last relaxed in r²SCAN+rVV10 by our DFT code.", "cubic_cell_side_angstrom": 10.255, "positions_angstrom": {"Al": [[0.55, 9.85, 7.28], [5.22, 2.61, 8.0], [5.06, 0.28, 9.12], [5.31, 9.66, 6.72], [2.51, 1.25, 3.89], [1.23, 8.95, 0.05], [9.81, 7.26, 8.99], [3.38, 7.57, 1.16], [8.03, 1.09, 5.9], [4.3, 8.99, 4.08], [6.36, 2.36, 0.81], [7.13, 8.68, 4.84], [7.85, 6.23, 6.74], [1.47, 2.31, 6.08], [9.21, 8.32, 2.57], [0.32, 6.03, 1.49], [5.21, 5.28, 3.12], [2.45, 7.6, 5.63], [5.93, 5.09, 0.17], [2.1, 1.47, 9.22], [0.76, 4.28, 8.85], [1.99, 4.83, 3.7], [2.4, 6.58, 8.5], [8.66, 2.51, 2.9], [6.77, 7.92, 9.03], [0.03, 9.62, 4.79], [9.55, 1.12, 0.59], [0.53, 4.92, 5.87], [1.25, 2.98, 1.51], [5.99, 7.61, 1.86], [3.85, 0.09, 1.47], [4.33, 2.85, 2.53]], "B": [[8.7, 4.35, 9.83], [8.59, 2.38, 8.35], [4.48, 2.67, 5.22], [8.05, 9.2, 0.75], [3.63, 4.06, 9.02], [8.15, 5.52, 2.75], [5.83, 4.64, 5.99], [1.83, 8.18, 2.81]], "O": [[8.44, 1.78, 4.41], [5.64, 5.22, 4.82], [1.06, 3.73, 7.16], [5.86, 8.37, 3.61], [5.0, 1.49, 1.56], [9.41, 0.04, 6.32], [1.28, 2.94, 9.99], [3.73, 0.17, 3.31], [1.65, 6.03, 4.97], [4.85, 0.94, 7.46], [0.68, 6.07, 8.37], [7.44, 4.21, 0.01], [9.11, 3.73, 8.65], [5.06, 3.39, 6.31], [3.12, 6.83, 7.03], [6.85, 6.01, 2.59], [7.56, 9.31, 9.79], [10.25, 7.55, 0.48], [7.81, 2.21, 7.26], [4.06, 8.96, 5.78], [7.61, 8.3, 1.68], [7.01, 7.63, 6.17], [1.1, 3.6, 4.72], [5.48, 3.94, 1.54], [3.48, 0.44, 9.93], [4.79, 8.84, 1.17], [6.63, 4.99, 7.0], [2.66, 4.96, 9.27], [8.18, 6.96, 8.43], [0.97, 0.46, 10.25], [8.98, 1.47, 9.22], [2.61, 2.19, 2.35], [1.5, 1.09, 7.54], [3.63, 4.4, 3.26], [5.99, 1.81, 9.43], [2.32, 9.09, 1.63], [9.22, 6.45, 2.62], [1.07, 0.9, 4.76], [1.84, 6.88, 2.12], [5.13, 2.51, 4.08], [3.2, 2.15, 5.36], [3.43, 2.78, 8.59], [6.12, 6.81, 10.25], [0.4, 8.78, 8.64], [7.85, 1.82, 1.45], [5.51, 8.96, 8.36], [2.83, 8.05, 3.85], [1.11, 8.74, 5.97], [9.76, 5.01, 0.15], [8.68, 8.97, 4.13], [4.98, 4.35, 9.08], [2.61, 7.71, 9.82], [1.12, 4.58, 2.15], [6.65, 10.19, 5.69], [8.4, 4.23, 2.92], [10.16, 2.05, 2.01], [0.59, 8.68, 3.25], [4.54, 6.49, 1.97], [9.19, 9.77, 1.28], [9.26, 5.63, 6.03]]}}, "density": {"method": "The volume that VASP's r²SCAN+rVV10 gave after the learned potential's quench.", "known_error": "It was 4% from the measured density (root mean square) in 45 oxide glasses and dense films.", "g_per_cm3": 2.94}, "thermal_conductivity": {"method": "Calculated by the harmonic theory of Allen and Feldman, in r²SCAN+rVV10 without spin, by our plane-wave PAW DFT code. That relaxed the cell's atoms again at its volume, to 0.003 eV/Å, and found its force constants by perturbation theory, at 500 eV and Γ. They were interpolated to 4×4×4 wavevectors, with the long-ranged forces of the Born charges. A mode's diffusivity sums its couplings to the others by the heat flux, and we gave that sum's delta function a Gaussian's standard deviation of 1.6 meV, which is four spacings of the lower half of the modes. The modes have Bose–Einstein statistics, and the structure is frozen at every temperature. Anharmonicity, the long free paths of sound waves, any electrons' heat and a film's interfaces are left out.", "known_error": "It usually reads low, and it failed its check on films. For about 55 bulk oxide glasses at room temperature, it gave a median 0.8 of the measured value, and 0.65 to 1.1 for eight in ten. About a quarter of those were measured as diffusivities, which we multiplied by our own heat capacities. For 19 oxide and nitride films the median was 0.8 too, but that range was 0.5 to 1.6, and it predicted the changes between one laboratory's films no better than assuming none. In–Zn and In–Ga–Zn oxides read 0.45 to 0.75, and no oxide of Hf or Zr could be checked. Other temperatures are nearly unchecked, and the cold values can be much lower still, as Si₃N₄'s was at 100 K.", "at_300_k_w_per_m_k": 1.34, "along_x_y_and_z_at_300_k_w_per_m_k": [1.25, 1.43, 1.33], "by_temperature_w_per_m_k": {"100 K": 0.528, "150 K": 0.822, "200 K": 1.05, "250 K": 1.21, "300 K": 1.34, "400 K": 1.5, "500 K": 1.59, "600 K": 1.65}}, "dielectric_response": {"method": "Perturbation theory in r²SCAN+rVV10 by our DFT code, on a shifted 2×2×2 mesh, with the ions' part from the harmonic modes at Γ. One soft mode can dominate that part in a cell.", "known_error": "These weren't themselves checked against measurements. In 356 oxide cells both constants were a median 2% above those of a method in VASP, whose static constant erred by about 25% against measured oxides. That one was 1.6 to 1.8 times too high for five of nine films with much La or Zr, and only 0.4 to 0.6 of the four highest measured constants, those of Nb₂O₅, SrTa₂O₆, LaLuO₃ and a bismuth borate.", "electronic_dielectric_constant": 2.7, "static_dielectric_constant": 7.57, "mean_born_charges_e": {"Al": 2.78, "B": 2.17, "O": -1.77}}, "run_times": ["r²SCAN+rVV10 relaxation, perturbation theory with a field and Allen–Feldman sums in our DFT code (100 atoms): 309 s on 16 vCPUs (AMD EPYC)."]}